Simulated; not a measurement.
{"subject": "Segregation of H to the coincidence interface of Ru(0001) with O-terminated α-quartz SiO2(0001)", "series": ["Guests at the coincidence interface of Ru(0001) with O-terminated α-quartz SiO2(0001), in which the guest changes", "H at the interfaces of Ru (hcp), in which the other material or the faces that meet changes"], "method": "Plane-wave PAW r²SCAN, at a cutoff of 540 eV, with no spin–orbit coupling, zero-point energy or entropy. The periodic cell has 159 sites and one guest for every 0.82 nm² of the interface, 9.8 Å from its images. Its size is fixed, and its second interface, whose atoms are held, is 14.3 Å away across the Ru. The learned potential PET-MAD proposed forms at the interface from 100 starts. r²SCAN relaxed 8 of those forms, mostly the likeliest to be lowest. The perfect crystal, in a cell of 96 sites, was searched likewise. The starts had the guest both on sites and in holes, and an atom that it replaces goes to the perfect crystal. Some of the forms at the interface came instead from our search for this guest's hops. A guest beside a vacancy wasn't tried, and a large one may lie lower there. Nor was it tried on the sites of the SiO2 or inside that, where it may lie lower. Relaxations ran to 0.015 eV/Å, looser than the program's default, on 6 k-points with a Gaussian smearing of 0.25 eV. Each energy is a single point on 31 k-points, at a smearing of 0.15 eV, with a search for lower electronic states, extrapolated to no smearing. In those the program solves a few k-points and interpolates to the rest, which isn't its default, and the search's trials take a coarser mesh. The other cells' meshes are about as dense. The other methods are such single points on r²SCAN's lowest structures, scaled to their own volume of Ru: PBEsol (510 eV, lengths × 0.9954) and RPBE (510 eV, lengths × 1.0116). Neighbours are an element's atoms up to 1.25 times as far as its nearest. A segregation energy is a form's energy less that of the guest's lowest form in the perfect crystal, so a negative one means that the interface binds it. Whether the guest would dissolve or precipitate isn't tested.", "known_errors": "In our tests on 6 cases at interfaces, twice the area moved the lowest segregation energy by 0.04 eV on average (8% of the mean size, and at most 0.11 eV), and the change in the work of separation by 0.07 eV on average (8% of the mean size, and at most 0.18 eV). Harder searches on other potentials found a form over 0.05 eV lower, in the bulk or at the interface, in none of 20 random cases, and on the faces in 4 of 20. None of those tests had a compound wire or SiO2. ", "lab_check": "Too few measurements could be compared to pass or fail our segregation energies at interfaces. Against the only one, a loosely measured enthalpy at Al's interface with Al₂O₃, r²SCAN bound the guest too weakly, by 57% of the measured size.", "clean_interface": {"method": "r²SCAN", "surface_cells_of_wire_and_partner": [13, 4], "angle_between_their_shortest_lattice_vectors_deg": 13.9, "wire_strain_percent": 0, "partner_principal_strains_percent": [-0.9, -0.9], "wire_thickness_A": 14.3, "partner_thickness_A": 11.2, "wire_atoms_in_a_full_layer": 13, "wire_atoms_added_at_the_interface": 0, "wires_outer_layers": [{"atoms": 13, "spacing_from_the_partners_first_layer_A": 1.63}], "pairs_across_the_interface": {"Ru-O": {"shortest_A": 1.97, "within_2.54_A": {"pairs_per_nm2": 19.4, "mean_A": 2.16}}, "Ru-Si": {"shortest_A": 2.73, "within_3.08_A": {"pairs_per_nm2": 4.9, "mean_A": 2.97}}}, "work_of_parting_one_layer_within_the_wire_J_m2": 5.56, "bonds_that_the_partners_bare_face_formed_A": {"O-O": [1.61, 1.61, 1.61, 1.61]}, "found_by": "learned potentials' searches over translations and the number of the wire's atoms, with the lowest forms relaxed in r²SCAN. The orientation and termination were chosen, and the interface was kept sharp."}, "doubts": ["Some of these results are doubtful; see the notes after them."], "in_the_perfect_crystal": [{"form": "interstitial", "r²SCAN": {"nearest_site_of_the_clean_cell_A": 1.89, "guest_to_neighbours_A": {"Ru": [1.93, 1.93, 1.93, 1.93, 1.93, 1.93]}, "guest_Voronoi_volume_A3": 7.2, "largest_move_of_the_host_A": 0.04, "guest_Bader_charge_e": -0.23}}, {"form": "interstitial", "r²SCAN": {"nearest_site_of_the_clean_cell_A": 1.63, "guest_to_neighbours_A": {"Ru": [1.73, 1.73, 1.74, 1.74]}, "guest_Voronoi_volume_A3": 8.0, "largest_move_of_the_host_A": 0.1, "guest_Bader_charge_e": -0.28, "above_the_lowest_eV": 0.48}}], "at_the_interface": [{"form": "interstitial, 1.4 Å from the plane, towards the SiO2", "such_places_per_nm2": 1.21, "note": "The boundary slid or rebuilt around the guest, so this energy belongs to the cell's coverage and not to a lone atom.", "r²SCAN": {"nearest_site_of_the_clean_cell_A": 1.2, "guest_to_neighbours_A": {"O": [1.05]}, "guest_Voronoi_volume_A3": 10.5, "largest_move_of_the_host_A": 1.6, "guest_Bader_charge_e": 0.68, "segregation_energy_eV": -1.46}}, {"form": "interstitial, 1.4 Å from the plane, towards the SiO2", "such_places_per_nm2": 1.21, "r²SCAN": {"nearest_site_of_the_clean_cell_A": 1.19, "guest_to_neighbours_A": {"O": [1.04]}, "guest_Voronoi_volume_A3": 10.7, "largest_move_of_the_host_A": 0.86, "guest_Bader_charge_e": 0.66}}, {"form": "interstitial, on the plane", "such_places_per_nm2": 1.21, "r²SCAN": {"nearest_site_of_the_clean_cell_A": 1.77, "guest_to_neighbours_A": {"Ru": [1.83, 1.85, 1.89], "O": [2.51, 2.76, 2.86]}, "guest_Voronoi_volume_A3": 12.2, "largest_move_of_the_host_A": 0.96, "guest_Bader_charge_e": -0.22, "segregation_energy_eV": -0.67}}, {"form": "interstitial, on the plane", "such_places_per_nm2": 1.21, "r²SCAN": {"nearest_site_of_the_clean_cell_A": 1.79, "guest_to_neighbours_A": {"Ru": [1.81, 1.83, 1.91]}, "guest_Voronoi_volume_A3": 11.6, "largest_move_of_the_host_A": 0.12, "guest_Bader_charge_e": -0.25, "segregation_energy_eV": -0.59}}, {"form": "interstitial, on the plane", "such_places_per_nm2": 1.21, "r²SCAN": {"nearest_site_of_the_clean_cell_A": 1.74, "guest_to_neighbours_A": {"Ru": [1.8, 1.82, 1.87], "O": [2.45, 2.5, 2.75, 2.93]}, "guest_Voronoi_volume_A3": 10.3, "largest_move_of_the_host_A": 0.08, "guest_Bader_charge_e": -0.22, "segregation_energy_eV": -0.48}}, {"form": "interstitial, on the plane", "such_places_per_nm2": 1.21, "r²SCAN": {"nearest_site_of_the_clean_cell_A": 1.7, "guest_to_neighbours_A": {"Ru": [1.75, 1.89, 1.91]}, "guest_Voronoi_volume_A3": 11.3, "largest_move_of_the_host_A": 0.12, "guest_Bader_charge_e": -0.22, "segregation_energy_eV": -0.45}}, {"form": "interstitial, on the plane", "such_places_per_nm2": 1.21, "r²SCAN": {"nearest_site_of_the_clean_cell_A": 1.72, "guest_to_neighbours_A": {"Ru": [1.75, 1.84, 1.97]}, "guest_Voronoi_volume_A3": 11.9, "largest_move_of_the_host_A": 0.68, "guest_Bader_charge_e": -0.23, "segregation_energy_eV": -0.44}}], "cohesion": {"method": "The cell is parted between its two materials by 13 Å of vacuum, with a dipole correction, and relaxed. The change in the work of separation is the guest's energy on the faces less that in its lowest form at the interface (Rice and Wang's measure), so a positive one strengthens it and a negative one embrittles it. This is ideal brittle parting, with no plasticity, and it matters only as far as the guest gathers there. r²SCAN relaxed 3 of the potential's forms on the faces. The two materials stay joined at the cell's second interface.", "lab_check": "This sort missed its lab check, of the sign of a guest's effect on adhesion. With the guest in the lowest form that counted on either face, r²SCAN (in some cases r²SCAN+rVV10) had the right sign in 12 of 13 cases where it lowers a measured adhesion, and in 6 of 11 where it raises one (3 of 11 before we found values on oxides' faces unsound, and stopped counting them). With the guest kept on the wire's face those were 9 of 13 and 9 of 11. Most of the measurements are loose, and a bare face can be far more reactive than a real one.", "doubts": ["The bare oxygen-rich face is far more reactive than a real one, and the lowest way of pairing its oxygens wasn't searched for.", "Some of these results are doubtful; see the notes after them."], "with_the_guest_on_the_face_of_the_wire": {"form": "added, 1.1 Å beyond the outermost plane of the face of Ru", "r²SCAN": {"guest_to_neighbours_A": {"Ru": [1.89, 1.9, 1.9]}, "largest_move_of_the_host_A": 0.03, "guest_Bader_charge_e": -0.29, "change_in_work_function_eV": 0.02, "segregation_energy_eV": -0.96}}, "with_the_guest_on_the_face_of_the_other_material": "No value is given. That parting may be the easier one.", "notes_on_the_results": {"doubts": ["So its faces are metastable, and the value of a guest that disturbs them is unsure by up to about 3.3 eV."]}}, "structure": {"about": "The lowest form at the interface, relaxed in r²SCAN, in Å, from the guest outwards. The interface is normal to z.", "cell": [[9.465, 2.342, 0.0], [-6.761, 7.026, 0.0], [0.334, -0.033, 25.426]], "atoms": "H 0.00 0.00 0.00; O 0.94 -0.43 -0.11; O -1.19 0.63 -0.39; Si 1.38 -1.85 0.59; Ru 0.96 -0.43 -2.25; Si -2.10 1.54 0.65; Ru -1.74 -0.38 -2.20; Ru -0.45 1.84 -2.20; O 0.29 0.49 2.91; O 0.48 -2.30 1.83; O -1.04 2.32 1.58; O 1.59 2.24 1.37; Si 0.33 2.02 2.37; O 1.19 -2.97 -0.55; O -2.96 0.55 1.60; O 2.88 -1.61 1.09; Ru -0.34 -2.73 -2.22; O -2.00 -2.80 1.02; Si -1.01 -2.72 2.29; Ru 2.34 1.87 -2.26; O 3.43 1.76 -0.48; O -3.06 2.46 -0.25; O -1.34 -1.58 3.40; Si 2.81 2.89 0.53; Si -0.42 -0.41 4.07; Ru 2.24 -2.78 -2.28; Ru -0.42 0.35 -4.26; Ru -3.14 1.98 -2.21; Ru 3.71 -0.42 -2.22; Ru -3.16 -2.69 -2.26; O 0.45 3.00 3.64; Ru 0.94 4.26 -1.96; Ru 0.94 -1.98 -4.28; Si 3.80 -1.76 2.41; Ru 2.30 0.34 -4.26; O 3.45 -0.65 3.53; Si -4.32 0.60 2.45; Ru -1.75 -1.99 -4.25; Ru -4.56 -0.40 -2.20; Ru 0.92 2.73 -4.20; O -1.45 0.47 4.93; O 0.73 -0.99 5.04; O -0.98 -4.18 2.95; Ru -3.13 0.35 -4.23; O 5.29 -0.27 -0.46; Ru -1.77 2.70 -4.24; O -4.65 -0.90 2.93; O 3.55 -3.20 3.05; O -4.19 1.54 3.75; O -5.54 1.12 1.54; O 5.33 -1.62 1.90; Si 4.12 0.68 4.16; Ru 3.67 -1.99 -4.24; O 3.03 1.62 4.90; Ru -0.44 -4.32 -4.26; Si 1.09 4.37 4.19; Ru 5.09 -2.77 -2.19; Si 6.12 -1.25 0.53; O 1.81 -3.36 5.07; Si -3.70 2.97 4.32; Ru 0.93 -0.42 -6.39; Si -1.68 1.60 6.06; Si 1.45 -2.08 5.99; O -2.45 2.83 5.34; Ru 4.99 0.38 -4.28; Ru -5.89 1.94 -2.25; Ru -1.78 -0.43 -6.39; Ru -0.42 1.92 -6.38; Ru -4.47 2.69 -4.27; O 6.36 -2.62 -0.37; O -0.24 2.02 6.66; Ru -0.43 -2.77 -6.40; Ru 2.27 1.92 -6.39; Ru -5.83 0.36 -4.27; O -2.05 -2.23 6.59; Si 3.02 2.86 5.95; Ru 2.30 -2.77 -6.39; O -7.10 1.79 -0.44; Ru -3.12 1.91 -6.38; O 2.83 -1.54 6.62; Ru 3.63 -0.43 -6.40; O 5.22 0.32 5.27; Ru -3.12 -2.77 -6.39; O 0.45 -2.47 7.20; Ru 0.93 4.26 -6.37; O -2.55 1.09 7.28; Ru -4.47 -0.42 -6.38; Ru 6.36 -1.98 -4.24; O 2.21 2.52 7.31; Si -1.02 -2.16 7.82; O -4.98 0.92 6.47; Si 0.77 2.20 7.90; O 6.69 -1.80 4.89; Ru -0.43 0.34 -8.53; Ru 4.99 -2.77 -6.38; Si 6.19 -0.73 5.98; O -1.06 -0.77 8.64; Ru 0.93 -2.00 -8.53; Ru 2.28 0.34 -8.52; Si -4.05 0.81 7.80; Ru -5.84 1.92 -6.39; Si 3.95 -1.55 7.80; Ru -1.78 -2.00 -8.51; Ru 0.92 2.68 -8.52; O -7.19 1.74 5.24; O 1.04 0.98 8.97; O 5.41 -1.52 7.14; Ru -3.13 0.35 -8.53; Ru -1.78 2.69 -8.52; Ru 3.63 -2.00 -8.52; O 3.67 -0.27 8.74; O 0.19 3.35 8.92; O -4.16 -0.58 8.59; Ru -0.43 -4.35 -8.53; O -1.36 -3.33 8.94; Ru 4.98 0.34 -8.53; Ru -4.48 2.68 -8.52; O 3.91 -2.86 8.80; O -4.39 1.98 8.90; Ru -5.84 0.34 -8.52; Ru -1.42 -0.53 10.56; Ru 0.91 -0.45 -10.65; Ru 1.23 -0.48 10.62; Ru -0.09 1.80 10.59; Ru 6.33 -2.00 -8.53; Ru -1.80 -0.44 -10.66; Ru -0.45 1.89 -10.68; Ru -0.43 -2.79 -10.65; Ru -0.16 -2.90 10.65; Ru 2.55 1.80 10.61; Ru 2.27 1.89 -10.67; Ru -2.92 1.84 10.58; Ru 2.27 -2.79 -10.65; Ru 2.64 -2.83 10.58; Ru 3.63 -0.45 -10.66; Ru -3.14 1.89 -10.67; Ru -2.75 -2.85 10.59; Ru 3.93 -0.47 10.63; Ru -4.15 -0.54 10.57; Ru 1.26 4.18 10.55; Ru -3.15 -2.80 -10.67; Ru 0.91 4.23 -10.66; Ru -4.49 -0.45 -10.66; Ru 5.22 -2.84 10.50; Ru -5.51 1.82 10.59; Ru 4.98 -2.80 -10.67; Ru -5.85 1.88 -10.66; Ru -0.12 0.28 12.63; Ru 1.25 -2.07 12.63; Ru -1.46 -2.04 12.65; Ru 2.60 0.27 12.66; Ru -2.81 0.28 12.61; Ru 1.23 2.64 12.62; Ru -1.47 2.64 12.60; Ru 3.96 -2.07 12.62; Ru -0.11 -4.41 12.66; Ru -4.18 2.63 12.64; Ru 5.31 0.28 12.64; Ru -5.52 0.27 12.61; Ru 6.65 -2.07 12.61"}, "notes_on_the_results": {"doubts": ["In its lowest form the silica has shifted across the cell. ", "A form at the interface that relaxed about 0.1 eV lower isn't counted, since in it the host slid or rebuilt."]}, "run_times": ["relaxations with the learned potential PET-MAD, which propose the guest's sites, 4 runs (96 to 159 atoms): 67 to 1,305 s each on 16 vCPUs (AMD EPYC, Intel Xeon).", "r²SCAN relaxation, 5 runs (96 to 159 atoms): 108 to 465 s each on 8 vCPUs (AMD EPYC).", "r²SCAN single point, with a search for lower electronic states, in the DFT code, 3 runs (96 to 97 atoms): 428 to 655 s each on 16 vCPUs (AMD EPYC, Intel Xeon).", "PBEsol stresses of the perfect crystal, for its lattice, in the DFT code (2 atoms): 13 s on 16 vCPUs (AMD EPYC).", "PBEsol single point, with a search for lower electronic states, in the DFT code, 2 runs (96 to 97 atoms): 361 to 557 s each on 8 vCPUs (AMD EPYC).", "RPBE stresses of the perfect crystal, for its lattice, in the DFT code (2 atoms): 13 s on 16 vCPUs (AMD EPYC).", "RPBE single point, with a search for lower electronic states, in the DFT code, 2 runs (96 to 97 atoms): 391 to 524 s each on 8 vCPUs (AMD EPYC).", "r²SCAN relaxation, 6 runs (159 to 160 atoms): 323 to 645 s each on 16 vCPUs (AMD EPYC, Intel Xeon).", "r²SCAN single point, with a search for lower electronic states, in the DFT code, 6 runs (159 to 160 atoms): 54 to 86 s each on one H200.", "r²SCAN relaxation, 9 runs (159 to 160 atoms): 18 to 26 s each on one H100.", "r²SCAN relaxation, 3 runs (159 to 160 atoms): 20 to 29 s each on one H200.", "r²SCAN single point, with a search for lower electronic states, in the DFT code, 5 runs (160 atoms): 54 to 99 s each on one H100.", "PBEsol single point, with a search for lower electronic states, in the DFT code, 2 runs (160 atoms): 30 to 45 s each on one H100.", "PBEsol single point, with a search for lower electronic states, in the DFT code, 2 runs (159 atoms): 25 to 33 s each on one H200.", "RPBE single point, with a search for lower electronic states, in the DFT code, 3 runs (159 to 160 atoms): 30 to 43 s each on one H100.", "RPBE single point, with a search for lower electronic states, in the DFT code (159 atoms): 42 s on one H200."]}